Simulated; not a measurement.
{"material": "amorphous Si₁O₀.₈N₀.₈ on 4H-SiC", "family": "amorphous insulators on GaN and silicon carbide", "design": {"channel": "4H-SiC", "host": "Si", "guest": null, "share": 0.4, "nitrogen": 0.5}, "what": "one cell of amorphous Si₁O₀.₈N₀.₈", "formula": "N38O39Si48", "method": "Quenched from the melt with the learned potential PET-MAD, which also gave the vibrations, and relaxed with its cell in r²SCAN (our DFT code). The gap with vibrations is from one snapshot, so its difference from the gap at rest is noisy. A gap is at Γ. It passes over one filled level for every 20 anions, and up to as many empty ones that are spread over fewer than ten atoms. The optical permittivity is from r²SCAN in VASP.", "check_against_measurements": {"summary": "Barriers for holes were compared with 18 photoemission values from three groups, mostly of simple oxides on GaN. A change of insulator within one group's values was 0.63 eV off, against 1.03 eV for predicting no change, but among the metal oxides alone it was hardly better than predicting no change. Barriers for electrons failed the same check (1.6 eV off, no better than no change), and oxynitrides, the interface's own dipole and the other properties are unchecked.", "properties": {"barrier for holes": {"bar": "missed, with an error in a change of 0.63 eV, where 0.5 was allowed and predicting no change gives 1.03", "least_change_taken_as_resolved": "0.65 eV"}}, "failed": {"barrier for electrons": "an error in a change of 1.63 eV, against a bar of 0.50 and 1.60 for predicting no change"}}, "known_limit": "Against 12 measured cases on GaN and SiC, ten of this method's conduction edges were within about 0.8 eV, as often high as low. MgO's was about 3 eV too low, and that of an oxide of Al and Ti 1.5 eV too high. So a change in the barrier for electrons between insulators was no better than predicting none.", "caveats": ["By our own rule, a cell is partly crystallised if its cations' strongest Bragg peak is over half a perfect crystal's. Glassy ones have 0.15 to 0.4 of it, and some lie between.", "The hybrid's gaps of these glasses can miss those of real films by about 2 eV either way. Silica's is 9.9 eV against a measured 8.9 (Afanas'ev and Stesmans, 2000), and MgO's barriers on GaN are 2.3 eV for holes and 0.1 for electrons, against a measured 1.2 and 2.8 (Supardan and colleagues, 2019)."], "quench_ps": 13.8, "partly_crystallised": false, "density_g_cm3": 2.558, "optical_permittivity_zz": 2.941, "gap_ev": {"r2scan": 4.052, "hse06": 4.994, "dielectric_dependent_pbe0": 6.559, "dielectric_dependent_pbe0_with_vibrations": 6.432}, "cations": {"Si": {"anions_around": 3.979, "median_bond_angstrom": 1.687}}, "largest_force_left_ev_angstrom": 0.053, "structure_from_learned_potential": {"lattice_angstrom": [[11.796, 0.0, 0.0], [0.0, 11.796, 0.0], [0.0, 0.0, 11.796]], "sites_fractional": [["O", 0.5727, 0.3436, 0.3064], ["N", 0.3575, 0.0771, 0.0073], ["N", 0.2122, 0.6171, 0.2511], ["O", 0.9791, 0.245, 0.9021], ["N", 0.8692, 0.9794, 0.7617], ["O", 0.3936, 0.7737, 0.4234], ["N", 0.8813, 0.5391, 0.6856], ["Si", 0.8873, 0.5469, 0.3813], ["N", 0.6195, 0.835, 0.7921], ["O", 0.6729, 0.6296, 0.065], ["O", 0.214, 0.4751, 0.4327], ["N", 0.0804, 0.0683, 0.3861], ["N", 0.9839, 0.7815, 0.89], ["N", 0.0428, 0.0106, 0.9279], ["Si", 0.0651, 0.7093, 0.7904], ["N", 0.6758, 0.0241, 0.9103], ["Si", 0.7455, 0.0526, 0.7843], ["Si", 0.9844, 0.9224, 0.84], ["Si", 0.2954, 0.2718, 0.2297], ["Si", 0.545, 0.935, 0.6954], ["O", 0.7668, 0.7363, 0.6476], ["Si", 0.9808, 0.0194, 0.2939], ["Si", 0.8109, 0.3043, 0.4159], ["Si", 0.6382, 0.8877, 0.9203], ["Si", 0.4652, 0.426, 0.3318], ["Si", 0.4011, 0.7585, 0.5618], ["Si", 0.2489, 0.4883, 0.3007], ["O", 0.0096, 0.5593, 0.3156], ["N", 0.5173, 0.1454, 0.4005], ["Si", 0.9196, 0.5283, 0.8282], ["Si", 0.0275, 0.2978, 0.0212], ["Si", 0.1999, 0.8744, 0.7049], ["O", 0.693, 0.2715, 0.477], ["O", 0.646, 0.4854, 0.8811], ["Si", 0.405, 0.3045, 0.6783], ["Si", 0.4316, 0.1116, 0.5083], ["Si", 0.8231, 0.3965, 0.1743], ["N", 0.8796, 0.7542, 0.1186], ["O", 0.286, 0.8244, 0.6067], ["O", 0.8944, 0.8931, 0.5394], ["Si", 0.4317, 0.9796, 0.9487], ["N", 0.8535, 0.4333, 0.4741], ["Si", 0.8809, 0.6661, 0.6137], ["N", 0.4441, 0.0193, 0.612], ["Si", 0.7271, 0.5308, 0.9831], ["O", 0.0649, 0.7651, 0.2445], ["Si", 0.8469, 0.8231, 0.4324], ["N", 0.8481, 0.5997, 0.935], ["O", 0.2989, 0.1011, 0.4678], ["N", 0.3084, 0.3909, 0.6108], ["Si", 0.3751, 0.8467, 0.3117], ["Si", 0.2545, 0.4021, 0.0756], ["O", 0.4721, 0.2383, 0.5689], ["Si", 0.7366, 0.7482, 0.0949], ["Si", 0.5124, 0.8365, 0.1478], ["N", 0.7584, 0.1832, 0.0746], ["O", 0.6018, 0.6063, 0.7051], ["N", 0.2009, 0.3823, 0.2148], ["O", 0.7376, 0.4272, 0.0737], ["Si", 0.8342, 0.4185, 0.6237], ["O", 0.7879, 0.2924, 0.2718], ["O", 0.818, 0.5035, 0.2653], ["Si", 0.4237, 0.4867, 0.5871], ["Si", 0.6586, 0.906, 0.2973], ["N", 0.0636, 0.5711, 0.8481], ["O", 0.9052, 0.2119, 0.442], ["N", 0.5288, 0.8075, 0.6109], ["O", 0.7028, 0.4089, 0.6668], ["Si", 0.7743, 0.1451, 0.2033], ["Si", 0.4394, 0.1861, 0.048], ["O", 0.0752, 0.1832, 0.0862], ["O", 0.4956, 0.1516, 0.1716], ["O", 0.551, 0.2145, 0.9681], ["N", 0.0297, 0.9676, 0.1648], ["O", 0.0044, 0.7043, 0.6637], ["Si", 0.9635, 0.8404, 0.1978], ["O", 0.8647, 0.4075, 0.8637], ["O", 0.6564, 0.0247, 0.6802], ["Si", 0.0279, 0.1672, 0.488], ["O", 0.1945, 0.7596, 0.7875], ["Si", 0.875, 0.2777, 0.8161], ["N", 0.0585, 0.9052, 0.709], ["N", 0.3932, 0.5214, 0.2567], ["Si", 0.9503, 0.9691, 0.6403], ["O", 0.8975, 0.117, 0.2517], ["N", 0.7586, 0.195, 0.8304], ["O", 0.2691, 0.9332, 0.321], ["Si", 0.5601, 0.2892, 0.4427], ["N", 0.2787, 0.5471, 0.0413], ["Si", 0.3306, 0.6237, 0.1674], ["O", 0.9416, 0.3597, 0.1142], ["N", 0.3524, 0.2957, 0.0945], ["Si", 0.9428, 0.6918, 0.9994], ["N", 0.5001, 0.4363, 0.4725], ["N", 0.5163, 0.8816, 0.012], ["Si", 0.6337, 0.7382, 0.6899], ["O", 0.2449, 0.0007, 0.739], ["O", 0.3608, 0.197, 0.75], ["N", 0.1186, 0.2692, 0.5101], ["N", 0.0491, 0.6161, 0.0724], ["N", 0.1354, 0.3927, 0.9911], ["O", 0.7103, 0.8496, 0.411], ["O", 0.3923, 0.62, 0.5826], ["O", 0.9901, 0.0909, 0.5948], ["Si", 0.5395, 0.0814, 0.2761], ["Si", 0.6834, 0.1624, 0.9587], ["N", 0.4839, 0.4218, 0.7115], ["Si", 0.2086, 0.3664, 0.5154], ["Si", 0.2244, 0.0599, 0.3592], ["O", 0.3643, 0.3198, 0.3416], ["Si", 0.0515, 0.0527, 0.0531], ["N", 0.682, 0.0473, 0.2652], ["N", 0.9031, 0.8947, 0.318], ["N", 0.6494, 0.8069, 0.1921], ["Si", 0.6133, 0.4762, 0.747], ["O", 0.7385, 0.8207, 0.9805], ["N", 0.8714, 0.6745, 0.4608], ["O", 0.2565, 0.1436, 0.2544], ["Si", 0.0761, 0.6328, 0.2177], ["Si", 0.3678, 0.0579, 0.7294], ["O", 0.8973, 0.306, 0.6791], ["N", 0.4535, 0.9777, 0.8112], ["Si", 0.1328, 0.54, 0.9798], ["N", 0.5006, 0.9314, 0.2765], ["N", 0.3933, 0.7606, 0.1878]]}, "structure_after_r2scan": {"lattice_angstrom": [[11.767, -0.231, 0.05], [-0.231, 11.81, -0.062], [0.05, -0.062, 11.703]], "sites_fractional": [["O", 0.5722, 0.351, 0.3046], ["N", 0.3581, 0.0707, 0.0088], ["N", 0.2128, 0.6162, 0.2504], ["O", 0.9789, 0.2431, 0.897], ["N", 0.8728, 0.9769, 0.7664], ["O", 0.391, 0.7719, 0.421], ["N", 0.8775, 0.5408, 0.687], ["Si", 0.8857, 0.545, 0.3802], ["N", 0.6179, 0.8354, 0.7917], ["O", 0.6714, 0.626, 0.0707], ["O", 0.2151, 0.4783, 0.4347], ["N", 0.0776, 0.0678, 0.3884], ["N", 0.9864, 0.7806, 0.8896], ["N", 0.0563, 0.0098, 0.9258], ["Si", 0.0665, 0.7086, 0.7897], ["N", 0.6799, 0.0215, 0.9149], ["Si", 0.7502, 0.0496, 0.7871], ["Si", 0.9891, 0.9214, 0.8405], ["Si", 0.2935, 0.2721, 0.2294], ["Si", 0.5473, 0.935, 0.6947], ["O", 0.7689, 0.7383, 0.6496], ["Si", 0.9797, 0.0198, 0.2918], ["Si", 0.8105, 0.301, 0.4181], ["Si", 0.6398, 0.8849, 0.922], ["Si", 0.4651, 0.4307, 0.3316], ["Si", 0.3997, 0.7577, 0.56], ["Si", 0.2473, 0.4892, 0.3007], ["O", 0.0101, 0.5582, 0.3172], ["N", 0.5141, 0.1498, 0.3975], ["Si", 0.9186, 0.5282, 0.8288], ["Si", 0.0262, 0.2963, 0.018], ["Si", 0.2009, 0.8755, 0.7017], ["O", 0.689, 0.2736, 0.4774], ["O", 0.6433, 0.4866, 0.8823], ["Si", 0.4026, 0.3058, 0.6784], ["Si", 0.4314, 0.1128, 0.5082], ["Si", 0.8207, 0.3912, 0.1709], ["N", 0.88, 0.7525, 0.1187], ["O", 0.2862, 0.8244, 0.6033], ["O", 0.8955, 0.8934, 0.5389], ["Si", 0.4332, 0.9762, 0.9492], ["N", 0.8546, 0.4316, 0.4742], ["Si", 0.88, 0.667, 0.6138], ["N", 0.4504, 0.0221, 0.6114], ["Si", 0.725, 0.5293, 0.9865], ["O", 0.0649, 0.7649, 0.2485], ["Si", 0.8434, 0.822, 0.4329], ["N", 0.8479, 0.5975, 0.937], ["O", 0.2964, 0.101, 0.4731], ["N", 0.3069, 0.3891, 0.6117], ["Si", 0.3717, 0.8475, 0.3119], ["Si", 0.2556, 0.4006, 0.0731], ["O", 0.4698, 0.2427, 0.5672], ["Si", 0.7364, 0.7475, 0.0963], ["Si", 0.5132, 0.8384, 0.1488], ["N", 0.758, 0.1895, 0.0764], ["O", 0.6019, 0.6065, 0.7024], ["N", 0.2016, 0.3803, 0.2136], ["O", 0.7339, 0.4235, 0.0729], ["Si", 0.8305, 0.4186, 0.6242], ["O", 0.7902, 0.2882, 0.273], ["O", 0.8175, 0.4992, 0.263], ["Si", 0.4232, 0.4891, 0.5893], ["Si", 0.66, 0.9082, 0.3], ["N", 0.0643, 0.5714, 0.8472], ["O", 0.8975, 0.2049, 0.4438], ["N", 0.5288, 0.8072, 0.6093], ["O", 0.6985, 0.407, 0.6685], ["Si", 0.7775, 0.1464, 0.2035], ["Si", 0.4389, 0.184, 0.0479], ["O", 0.0747, 0.1852, 0.0844], ["O", 0.4976, 0.1512, 0.1703], ["O", 0.5521, 0.2112, 0.9656], ["N", 0.0347, 0.9668, 0.1647], ["O", 0.0069, 0.7037, 0.6615], ["Si", 0.9664, 0.8384, 0.1993], ["O", 0.8663, 0.4057, 0.8651], ["O", 0.6634, 0.0222, 0.6803], ["Si", 0.0224, 0.1671, 0.4885], ["O", 0.1955, 0.7646, 0.7878], ["Si", 0.8756, 0.278, 0.8135], ["N", 0.0601, 0.9059, 0.7057], ["N", 0.3935, 0.5244, 0.2568], ["Si", 0.9516, 0.9689, 0.642], ["O", 0.9016, 0.116, 0.2452], ["N", 0.7591, 0.1931, 0.8296], ["O", 0.2679, 0.9334, 0.324], ["Si", 0.5577, 0.295, 0.441], ["N", 0.2809, 0.5469, 0.0402], ["Si", 0.3321, 0.6235, 0.1665], ["O", 0.9406, 0.3596, 0.1101], ["N", 0.3517, 0.2936, 0.092], ["Si", 0.9452, 0.6907, 0.0001], ["N", 0.5006, 0.4416, 0.4732], ["N", 0.5157, 0.8799, 0.0116], ["Si", 0.6334, 0.7396, 0.6882], ["O", 0.2484, 0.0013, 0.7372], ["O", 0.3647, 0.1967, 0.7526], ["N", 0.1112, 0.2739, 0.5064], ["N", 0.0517, 0.6175, 0.072], ["N", 0.1357, 0.393, 0.9886], ["O", 0.707, 0.8501, 0.4143], ["O", 0.3879, 0.6198, 0.584], ["O", 0.9871, 0.0938, 0.5993], ["Si", 0.5407, 0.0827, 0.275], ["Si", 0.684, 0.1616, 0.9594], ["N", 0.4798, 0.4254, 0.7141], ["Si", 0.2062, 0.3689, 0.5157], ["Si", 0.2222, 0.0595, 0.3624], ["O", 0.3626, 0.3227, 0.3417], ["Si", 0.059, 0.0522, 0.0527], ["N", 0.683, 0.0499, 0.2677], ["N", 0.8994, 0.8937, 0.3158], ["N", 0.6496, 0.8103, 0.192], ["Si", 0.6116, 0.4783, 0.7475], ["O", 0.737, 0.8156, 0.9793], ["N", 0.8671, 0.6736, 0.4597], ["O", 0.2545, 0.1429, 0.2561], ["Si", 0.0774, 0.6332, 0.2189], ["Si", 0.3735, 0.0584, 0.7301], ["O", 0.8948, 0.3088, 0.676], ["N", 0.4555, 0.9774, 0.8106], ["Si", 0.1346, 0.5398, 0.9792], ["N", 0.5005, 0.9322, 0.2779], ["N", 0.3911, 0.7627, 0.1866]]}, "run_times": ["r²SCAN and HSE06 on the channel's crystal in our DFT code (8 atoms): 8 s on 16 vCPUs (Intel Xeon).", "melt, quench and vibrations of the glass with PET-MAD, 6 runs (125 atoms): 1,807 to 3,124 s each on 4 vCPUs (AMD EPYC).", "r²SCAN relaxation of the glass in our DFT code, 5 runs (125 atoms): 89 to 434 s each on 16 vCPUs (AMD EPYC).", "levels of the glass in our DFT code, once with HSE06 and twice with dielectric-dependent PBE0, 5 runs (125 atoms): 281 to 481 s each on 16 vCPUs (AMD EPYC, Intel Xeon).", "r²SCAN relaxation of the glass in our DFT code, with no result: 279 s on 16 vCPUs (AMD EPYC).", "melt and quench of the insulator on the channel with PET-MAD, 10 runs (297 atoms): 744 to 2,793 s each on 16 vCPUs (AMD EPYC, Intel Xeon).", "r²SCAN relaxation of the stack in our DFT code, 10 runs (393 atoms): 163 to 406 s each on 16 vCPUs (AMD EPYC, Intel Xeon)."]}